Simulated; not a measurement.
{"reaction": "V(NtBu)(OtBu)3 → V(NtBu)(OH)(OtBu)2 + Me2C=CH2", "what": "Loss of an alkene from OtBu in tris(tert-butoxo)(tert-butylimido)vanadium, in the gas", "ligands": {"NtBu": "tert-butylimido", "OtBu": "tert-butoxo", "OH": "hydroxo"}, "about": "Each species is calculated as one uncharged molecule in vacuum, in its lowest form found, whatever its form in a real solid, liquid or vapour. Molecules are chosen to fill series, and some have never been made.", "series": ["Loss of an alkene from OtBu in M(NtBu)(OtBu)3, in the gas"], "method": {"program": "The DFT code, in Gaussian basis sets, with all electrons and scalar relativity (X2C).", "structures": "Shapes, conformers and spins were searched with the learned potential OrbMol-v2. The lowest few of each spin were then relaxed in PBE0-D3(BJ), which also gave the harmonic vibrations. That used x2c-TZVPPall on C and H, and the energies' basis on other atoms.", "energies": "Single points on those structures, each with a search for lower electronic states, in x2c-TZVPPall (quadruple zeta from K on) with added diffuse functions, and with no counterpoise correction. Open shells are unrestricted, and so is a singlet where that lowers it. Each species has the spin that is lowest in ωB97M-V, which is the main method. ωB97M(2) is a double hybrid.", "thermal_terms": "An ideal gas at 1 bar, of rigid rotors with PBE0-D3(BJ)'s unscaled harmonic vibrations. The entropy of modes under about 100 cm⁻¹ is damped by Grimme's formula. Only one conformer counts, so entropies and free energies of floppy molecules are rough. All the methods share these terms, and the spin–orbit shift.", "charges_and_bond_orders": "Intrinsic charges and spin populations come from the DFT code's own form of intrinsic atomic orbitals, and bond orders are Wiberg–Mayer indices in similar orbitals.", "spin_orbit_coupling": "Only degenerate radicals' first-order lowering is counted, from their PBE0 orbitals, or for a free atom from the DFT code's built-in PBE atom."}, "check_against_measurements": "This kind of step is unchecked, as the check had no such case. On 16 measured enthalpies of reductive elimination (of H2, CH4, SiH4 or a halogen, mostly from groups 13 and 14), ωB97M-V is off by a mean of 11 kJ/mol (3.7%), and passes the marks that were set beforehand.", "check_of_the_search": "Of 139 random reactions that were searched again, with 2.5 times the effort and other random starts, 0 of 263 species and 2 of 32 saddles came out over 4 kJ/mol lower. The largest fall in a barrier was 41 kJ/mol (13%). The reaction enthalpies moved by a mean of 0.1 kJ/mol (0.04%). That leaves out 1 whose repeat hadn't ended.", "products_less_reactants": {"enthalpy_at_298_K_kJ_per_mol": {"ωB97M-V": 75.6, "PBE0-D3(BJ)": 80.6, "r²SCAN-D4": 77.6, "ωB97M(2)": 81.9}, "agreement": "The 4 values agree on its sign. They span 6 kJ/mol, or 8% of ωB97M-V's.", "its_parts_kJ_per_mol": {"ωB97M-V electronic energy": 85.7, "spin–orbit shift": 0.0, "PBE0-D3(BJ) zero-point energy": -12.2, "heating to 298 K": 2.1}, "PBE0-D3(BJ)_entropy_at_298_K_J_per_mol_K": 205, "ωB97M-V_Gibbs_energy_at_1_bar_kJ_per_mol": {"298 K": 15, "500 K": -29, "700 K": -72}, "D3(BJ)_dispersion's_part_of_PBE0's_value_kJ_per_mol": 24.4}, "barrier": {"path": "One step, in the reactant's spin, in which a hydrogen moves from the alkyl group's second carbon to the ligand's donor atom, whose bond to that group breaks. No other mechanism was searched, and one may be faster.", "search": "It's the lowest found in 48 tries with the learned potential OrbMol-v2, refined in PBE0-D3(BJ). It was followed downhill to both sides in PBE0-D3(BJ) too.", "check_against_measurements": "This kind of step is unchecked, as the check had no such case. A check on 9 measured activation energies (of β-hydride elimination from alkyls of B, Al and Ga, and of the decay of SiH4, Si2H6 and GeH4) missed its marks, as only 5 gave a saddle in PBE0. With ωB97M-V added for such saddles, 9 of the same cases give one, and ωB97M-V is off by a mean of 10 kJ/mol (6.3%), and most on Si2H6, whose saddle lies under its products. Its changes between like molecules are 83% off, and too few are clear for a verdict.", "from_the_separate_reactants_to_the_saddle_without_tunnelling": {"enthalpy_at_298_K_kJ_per_mol": {"ωB97M-V": 220.5, "PBE0-D3(BJ)": 218.2, "r²SCAN-D4": 199.4, "ωB97M(2)": 224.6}, "agreement": "The 4 values agree on its sign. They span 25 kJ/mol, or 11% of ωB97M-V's.", "its_parts_kJ_per_mol": {"ωB97M-V electronic energy": 239.6, "spin–orbit shift": 0.0, "PBE0-D3(BJ) zero-point energy": -21.0, "heating to 298 K": 1.9}, "PBE0-D3(BJ)_entropy_at_298_K_J_per_mol_K": 28, "ωB97M-V_Gibbs_energy_at_1_bar_kJ_per_mol": {"298 K": 212, "500 K": 208, "700 K": 203}, "D3(BJ)_dispersion's_part_of_PBE0's_value_kJ_per_mol": 0.5}, "saddle_in_PBE0-D3(BJ)": {"imaginary_wavenumber_cm⁻¹": 811, "breaking": [{"bond": "C–H", "length_Å": 1.186, "order": 0.61}, {"bond": "O–C", "length_Å": 2.46, "order": 0.12}], "forming": [{"bond": "O–H", "length_Å": 1.57, "order": 0.17}], "moving_hydrogen's_intrinsic_charge_e": 0.32, "centre's_intrinsic_charge_e": 1.35, "atoms_Å": "V 0.000 0.000 0.000; C -1.830 -3.048 -0.386; C -0.444 -2.809 -0.985; C 0.510 -3.933 -0.579; C -0.546 -2.748 -2.509; N 0.071 -1.562 -0.501; H -2.261 -3.978 -0.767; H -2.491 -2.218 -0.637; H -1.768 -3.114 0.702; H 0.600 -3.988 0.507; H 1.504 -3.756 -0.995; H 0.148 -4.898 -0.944; H -0.937 -3.689 -2.905; H 0.435 -2.570 -2.951; H -1.213 -1.939 -2.809; C 0.256 -1.823 3.066; C 1.141 -0.645 2.684; C 2.448 -1.135 2.075; C 1.425 0.222 3.905; O 0.457 0.170 1.756; H 0.027 -2.412 2.177; H 0.750 -2.467 3.797; H -0.683 -1.468 3.494; H 3.007 -1.747 2.787; H 2.242 -1.732 1.185; H 3.068 -0.285 1.785; H 2.024 1.088 3.618; H 1.969 -0.339 4.667; H 0.490 0.578 4.344; C 2.951 -0.197 -1.812; C 1.987 0.961 -2.032; C 1.187 0.752 -3.311; C 2.752 2.277 -2.098; O 1.094 1.068 -0.948; H 3.530 -0.036 -0.900; H 2.393 -1.127 -1.702; H 3.643 -0.293 -2.650; H 1.842 0.701 -4.184; H 0.618 -0.176 -3.246; H 0.484 1.575 -3.452; H 3.295 2.441 -1.165; H 2.059 3.108 -2.244; H 3.470 2.275 -2.921; C -0.681 3.353 0.624; C -1.913 2.698 1.091; C -1.907 2.095 2.424; C -3.074 2.689 0.276; O -1.557 0.581 -0.110; H -0.747 4.401 0.949; H 0.211 2.912 1.065; H -0.602 3.341 -0.461; H -2.866 1.666 2.705; H -1.613 2.866 3.147; H -1.108 1.336 2.451; H -3.091 3.387 -0.555; H -2.711 1.644 -0.152; H -4.022 2.532 0.781"}}, "rates": {"method": "Transition-state theory for this one path, with no tunnelling or recrossing. It's capped where the step or its reverse would outrun the collisions of hard spheres 5 Å across. It's the forward rate alone, in the high-pressure limit, so a small molecule at a reactor's pressure can be far slower, and a surface far faster. The rates aren't checked against measurements, and an error of 10 kJ/mol changes one 8-fold at 300 °C. The methods share their entropies, whose error can be tenfold too, and isn't in the spread.", "200 °C": {"log10_of_the_rate_per_s": {"ωB97M-V": -10.0, "PBE0-D3(BJ)": -9.7, "r²SCAN-D4": -7.7, "ωB97M(2)": -10.4}, "spread_across_methods_in_powers_of_ten": 2.8, "in_ωB97M-V": {"set_by": "the saddle", "ΔH_kJ_per_mol": 221, "log10_of_the_prefactor_of_exp(−ΔH/RT)_per_s": 14.4}}, "300 °C": {"log10_of_the_rate_per_s": {"ωB97M-V": -5.7, "PBE0-D3(BJ)": -5.5, "r²SCAN-D4": -3.8, "ωB97M(2)": -6.1}, "spread_across_methods_in_powers_of_ten": 2.3, "in_ωB97M-V": {"set_by": "the saddle", "ΔH_kJ_per_mol": 221, "log10_of_the_prefactor_of_exp(−ΔH/RT)_per_s": 14.4}}, "400 °C": {"log10_of_the_rate_per_s": {"ωB97M-V": -2.7, "PBE0-D3(BJ)": -2.5, "r²SCAN-D4": -1.1, "ωB97M(2)": -3.0}, "spread_across_methods_in_powers_of_ten": 2.0, "in_ωB97M-V": {"set_by": "the saddle", "ΔH_kJ_per_mol": 221, "log10_of_the_prefactor_of_exp(−ΔH/RT)_per_s": 14.5}}}, "species": [{"species": "V(NtBu)(OtBu)3", "name": "tris(tert-butoxo)(tert-butylimido)vanadium", "formula": "C16H36NO3V", "spin": "singlet", "starts_relaxed": {"by the learned potential": 48, "by DFT, until clearly higher": 2}, "in_PBE0-D3(BJ)": {"bonds_to_the_centre": [{"ligand": "NtBu", "count": 1, "distances_Å": {"V–N": 1.623}, "bond_order": 2.03, "relaxed_force_constant_N_per_m": 729, "ligand's_intrinsic_charge_e": -0.34}, {"ligand": "OtBu", "count": 3, "distances_Å": {"V–O": 1.761}, "bond_order": 0.92, "relaxed_force_constant_N_per_m": 373, "ligand's_intrinsic_charge_e": -0.35}], "angles_degrees": {"N–V–O": [111], "O–V–O": [108]}, "centre's_charge_e": {"intrinsic": 1.38, "Bader": 2.2}, "dipole_moment_D": 2.54, "highest_filled_level_eV": -7.13, "orbital_gap_eV": 6.26, "zero_point_energy_kJ_per_mol": 1327.2, "entropy_at_298_K_J_per_mol_K": 738, "strongest_harmonic_infrared_bands_[cm⁻¹,km/mol]": [[1034, 878], [1044, 210], [1212, 511], [3053, 235], [3135, 244]], "atoms_Å": "V 0.000 0.000 0.000; C -0.624 -3.104 -2.185; C -0.765 -2.884 -0.678; C -2.213 -3.139 -0.258; C 0.160 -3.846 0.067; N -0.406 -1.530 -0.358; H -0.943 -4.116 -2.445; H 0.411 -2.980 -2.501; H -1.240 -2.395 -2.739; H -2.898 -2.501 -0.816; H -2.348 -2.942 0.806; H -2.480 -4.180 -0.453; H -0.074 -4.877 -0.207; H 0.040 -3.743 1.146; H 1.203 -3.651 -0.182; C -0.736 -1.395 3.187; C 0.508 -0.565 2.910; C 1.736 -1.451 2.749; C 0.727 0.450 4.023; O 0.325 0.175 1.722; H -0.913 -2.089 2.365; H -0.625 -1.968 4.109; H -1.607 -0.745 3.281; H 1.925 -2.027 3.657; H 1.594 -2.144 1.920; H 2.613 -0.837 2.538; H 1.599 1.067 3.803; H 0.886 -0.053 4.979; H -0.143 1.103 4.113; C 1.560 -0.003 -3.211; C 2.331 0.083 -1.902; C 3.409 1.155 -1.987; C 2.946 -1.259 -1.536; O 1.446 0.488 -0.879; H 0.758 -0.737 -3.128; H 1.116 0.965 -3.447; H 2.217 -0.295 -4.033; H 4.132 0.914 -2.769; H 2.959 2.123 -2.214; H 3.936 1.235 -1.036; H 2.165 -2.013 -1.434; H 3.476 -1.183 -0.585; H 3.650 -1.586 -2.303; C -2.810 0.410 -2.145; C -2.652 1.153 -0.828; C -3.004 2.624 -1.002; C -3.508 0.526 0.263; O -1.300 1.110 -0.425; H -3.846 0.440 -2.488; H -2.176 0.862 -2.910; H -2.512 -0.631 -2.026; H -2.855 3.159 -0.064; H -4.046 2.739 -1.308; H -2.365 3.076 -1.762; H -3.220 -0.514 0.418; H -3.368 1.064 1.202; H -4.567 0.559 -0.003"}}, {"species": "V(NtBu)(OH)(OtBu)2", "name": "bis(tert-butoxo)(tert-butylimido)(hydroxo)vanadium", "formula": "C12H28NO3V", "spin": "singlet", "starts_relaxed": {"by the learned potential": 48, "by DFT, until clearly higher": 2}, "in_PBE0-D3(BJ)": {"bonds_to_the_centre": [{"ligand": "NtBu", "count": 1, "distances_Å": {"V–N": 1.616}, "bond_order": 2.06, "relaxed_force_constant_N_per_m": 747, "ligand's_intrinsic_charge_e": -0.32}, {"ligand": "OH", "count": 1, "distances_Å": {"V–O": 1.789}, "bond_order": 0.9, "relaxed_force_constant_N_per_m": 360, "ligand's_intrinsic_charge_e": -0.4}, {"ligand": "OtBu", "count": 2, "distances_Å": {"V–O": 1.757}, "bond_order": 0.93, "relaxed_force_constant_N_per_m": 382, "ligand's_intrinsic_charge_e": -0.34}], "angles_degrees": {"N–V–O": [107, 111], "O–V–O": [108, 109, 110]}, "centre's_charge_e": {"intrinsic": 1.39, "Bader": 2.2}, "dipole_moment_D": 3.42, "highest_filled_level_eV": -7.26, "orbital_gap_eV": 6.26, "zero_point_energy_kJ_per_mol": 1031.7, "entropy_at_298_K_J_per_mol_K": 653, "strongest_harmonic_infrared_bands_[cm⁻¹,km/mol]": [[632, 188], [1034, 540], [1211, 253], [1334, 212], [3139, 258]], "atoms_Å": "V 0.000 0.000 0.000; C 0.783 2.073 -3.194; C 0.167 2.423 -1.841; C -1.235 2.995 -2.043; C 1.041 3.445 -1.112; N 0.082 1.243 -1.029; H 0.188 1.314 -3.703; H 1.797 1.691 -3.073; H 0.825 2.961 -3.828; H -1.183 3.922 -2.618; H -1.703 3.210 -1.081; H -1.867 2.291 -2.585; H 1.133 4.356 -1.707; H 0.599 3.707 -0.149; H 2.038 3.043 -0.934; O -0.139 0.677 1.650; H -0.147 1.622 1.794; C 2.205 -1.541 -2.296; C 2.609 -1.205 -0.868; C 3.345 -2.375 -0.230; C 3.465 0.051 -0.821; O 1.440 -1.003 -0.100; H 1.577 -2.433 -2.307; H 3.085 -1.727 -2.916; H 1.640 -0.716 -2.732; H 2.712 -3.264 -0.236; H 4.264 -2.596 -0.776; H 3.599 -2.141 0.804; H 3.726 0.290 0.211; H 2.916 0.894 -1.241; H 4.385 -0.084 -1.392; C -3.142 -2.479 -0.911; C -2.523 -1.116 -1.187; C -2.079 -1.018 -2.638; C -3.500 -0.004 -0.837; O -1.395 -1.013 -0.342; H -2.425 -3.270 -1.133; H -3.425 -2.556 0.140; H -4.032 -2.631 -1.525; H -1.364 -1.810 -2.868; H -1.596 -0.058 -2.820; H -2.932 -1.114 -3.312; H -3.036 0.970 -0.999; H -3.789 -0.077 0.212; H -4.399 -0.068 -1.452"}}, {"species": "Me2C=CH2", "name": "isobutene", "formula": "C4H8", "smiles": "C=C(C)C", "spin": "singlet"}], "run_times": ["search over shapes, conformers and spins, with the learned potential OrbMol-v2, 3 runs (12 to 57 atoms): 18 to 1,326 s each on 4 vCPUs (AMD EPYC, Intel Xeon).", "PBE0-D3(BJ) relaxations and vibrations, in the DFT code (57 atoms): 872 s on 32 vCPUs (AMD EPYC).", "single points in four functionals, with PBE0's charges and bond orders, in the DFT code, 2 runs (57 atoms): 481 to 677 s each on 32 vCPUs (AMD EPYC).", "PBE0-D3(BJ) relaxations and vibrations, in the DFT code (45 atoms): 1,085 s on 16 vCPUs (AMD EPYC).", "single points in four functionals, with PBE0's charges and bond orders, in the DFT code (45 atoms): 550 s on 16 vCPUs (AMD EPYC).", "PBE0-D3(BJ) relaxations and vibrations, in the DFT code (12 atoms): 16 s on 4 vCPUs (AMD EPYC).", "single points in four functionals, with PBE0's charges and bond orders, in the DFT code (12 atoms): 53 s on 4 vCPUs (AMD EPYC).", "search for the saddle point, with the learned potential OrbMol-v2 (57 atoms): 4,140 s on 4 vCPUs (Intel Xeon).", "PBE0-D3(BJ) saddle search and vibrations, in the DFT code (57 atoms): 1,872 s on 32 vCPUs (AMD EPYC)."]}